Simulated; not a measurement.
{"what": "Modifying a surface, as before an etch: added HCl, on hydroxylated bixbyite In₂O₃(111), with 3.4 bridging OH per nm²", "coverage": "8 HCl molecules in the cell, which is 4.5 per nm², or 8 for each (1×1) cell of the unreconstructed face", "series": "The coverage changes, through 1, 2, 4, 6 and 8 in the cell.", "method": "Plane-wave PAW DFT in our DFT code, with a smooth cutoff centred on 570 eV, a Γ-centred 2×2 mesh, a dipole correction, and Gaussian smearing of 0.02 eV, extrapolated to zero. Slabs and gases were relaxed in r²SCAN+rVV10. RPBE, rev-vdW-DF2 and HSE06 are single points on the r²SCAN+rVV10 structures and lattice, and of those only rev-vdW-DF2 has dispersion. The cell keeps the untreated lattice, so a modified layer can be strained. Energies have no zero-point, thermal or spin–orbit terms, and none is a barrier. Each slab's energy had a search for lower electronic states, spin-polarised ones included (a lighter one in HSE06). Each gas is the lowest of a few shapes, in each functional's own lowest spin, which needn't be the measured ground state.", "starting_surface": "In₄₈H₁₂O₇₈, over 177.7 Å². The slab was cut from the bulk crystal, with 3 trilayers, of which the lowest is held. Water was split on it, at places that were sought with the learned potential PET-MAD and ranked in r²SCAN+rVV10. Its back has the same ending, which is held too.", "search": "Basin hopping with short anneals, on the learned potentials PET-MAD-XS and PET-MAD-S (1.6), which have no spin, tried 11,803 structures, with the added atoms on the surface, in its bonds and beneath it. From the lowest, 200 more were tried on another learned potential. The lowest structures with other added elements were also tried here, first on a learned potential. The surface's own atoms could move, but none was added or lost. A structure didn't count if a molecule had come off (but for a hydride that hydrogen bonds hold), if two like added atoms had bonded, if one lay among the held atoms, or if it stood over 6 Å above the starting top. DFT calculated 20 of them and relaxed 19, with PET-MAD-S choosing the optimiser's steps. The lowest in this cell needn't be the real surface's form, nor one that it can reach.", "known_errors": "This surface's values haven't been checked against measurements. On elemental metals, r²SCAN+rVV10 overbound 14 measured adatoms by a mean 12% of their bonds (0.41 eV), and RPBE erred by 5%. Against nine measured enthalpies of reactions among main-group gases, the bare electronic energies were off by a mean 2% (0.16 eV) in r²SCAN+rVV10, 8% in RPBE, 5% in rev-vdW-DF2 and 2% in HSE06. Against four of tungsten's fluorides, which also lack spin–orbit coupling, r²SCAN+rVV10 overbound by a mean 7% (0.9 eV). Removal energies haven't been checked against measurements, and aren't etch rates. They can jump by several eV between coverages, with how well the hole heals. Of about 1,600 whose remaining atoms another calculation also reached, a fifth were over 10% lower with the rest in its lowest known form. RPBE's removal energies can be far below the others'. In one test each on Si, TiN and HfO₂, relaxing the slabs in RPBE at its own volume raised them by 1, 5 and 19% (up to 0.65 eV), which closed under a fifth of that difference. A second search, twice as hard and from another seed, ended over 0.05 eV a cell above or below the first in 3 of 78 plain overlayers, and in 33 of 76 rebuilt layers. Those 33 differed by a median 3% of the mean reaction energy (0.04 eV), and four by over 10%. On the same structures and one k-point, VASP differed from our DFT code by a mean 0.7% in both 173 reaction energies (0.01 eV) and 100 removal energies (0.03 eV). Lower structures can still have been missed. A rebuilt layer's shift of levels depends on the structure that its search ended in, which all the methods share. In 76 such layers a second search moved it by a mean 22% (0.24 eV) in r²SCAN+rVV10, and by up to 2 eV, with a change of sign. It moved 78 plain overlayers' shifts by a mean 4%, and seven of those by 0.05 to 0.5 eV.", "lowest_structure_in_r²SCAN+rVV10": "Back bonds broken in the cell: 3 (3 of them to the starting surface's bridging OH, NHₓ or F). Added atoms that lie beneath a neighbour, other than H on N, O or a halogen: 0. Still whole: 0 of the 8 HCl. Formed, and still on the surface: 3 H₂O (3 bonded to an atom of the surface).", "reaction_energies_eV (negative is downhill)": [{"reaction": "HCl(g) → HCl(surface, split or whole)", "mean_from_the_starting_surface": {"r²SCAN+rVV10": -1.65, "RPBE": -0.83, "rev-vdW-DF2": -1.38, "HSE06": -1.35}, "methods_on_its_sign": "they agree", "mean_from_6_to_8_in_the_cell": {"r²SCAN+rVV10": -1.32, "RPBE": -0.48, "rev-vdW-DF2": -1.1, "HSE06": -0.94}}], "taking_off_an_atom": {"about": "The energy to take one atom of the surface into the gas, alone or with ligands from within 5 Å. PET-MAD-S ranked up to 12 unlike atoms that have enough within that reach, mostly with only their own and the nearest others, and DFT relaxed what the easiest of those left behind. That had no further search, so each value is an upper bound on its reaction's energy in this cell. A lone atom was taken from a modified site. Bonds and moves are net changes, since a like atom can drop into the hole. Only these products were tried.", "from_this_surface": [{"leaves_as": "InCl₃(g)", "its_unpaired_electrons_in_r²SCAN+rVV10": 0, "energy_eV": {"r²SCAN+rVV10": 3.91, "RPBE": 0.77, "rev-vdW-DF2": 3.08, "HSE06": 2.29}, "methods_on_the_sign": "they agree", "bonds_cut": {"In–O": 5, "In–Cl": 2}, "net_bonds_gained_by_the_rest": {"In–Cl": -2}, "its_ligands": "It had 1 of its 3 ligands, and took 2 from other atoms.", "atoms_tried": 12, "largest_move_of_the_rest_Å": 1.55}, {"leaves_as": "H₂O(g)", "its_unpaired_electrons_in_r²SCAN+rVV10": 0, "energy_eV": {"r²SCAN+rVV10": 0.86, "RPBE": 0.2, "rev-vdW-DF2": 0.67, "HSE06": 0.56}, "methods_on_the_sign": "they agree", "bonds_cut": {"In–O": 1}, "net_bonds_gained_by_the_rest": {"In–Cl": 1}, "its_ligands": "It had 2 of its 2 ligands already.", "atoms_tried": 12, "largest_move_of_the_rest_Å": 0.87}]}, "the_modified_layer": {"about": "All in r²SCAN+rVV10, as means over each group. For the surface's own atoms, two numbers are the values before and after the modification. Bonds are judged by distance. A back bond joins two of the starting surface's atoms, other than H and terminal groups, and counts as broken once it's 25% longer or another atom has gone into it. ICOHP (more negative for a stronger covalent bond, and not a bond energy) and the bond order ICOBI come from our DFT code's own, still provisional projection, and compare only between bonds of the same elements. Bader's charges are left out where their basins are in doubt. Löwdin's depend on the projection, and show only trends.", "added_atoms": [{"atoms": "3 Cl, bonded to 1 In", "height_over_those_Å": 2.46, "Bader_charge_e": -0.66, "Löwdin_charge_e": -0.4, "Cl–In": {"length_Å": 2.473, "ICOHP_eV": -4.57, "ICOBI": 0.62}}, {"atoms": "3 Cl, bonded to 2 In", "height_over_those_Å": 1.96, "Bader_charge_e": -0.67, "Löwdin_charge_e": -0.32, "Cl–In": {"length_Å": 2.736, "range_Å": [2.55, 2.94], "ICOHP_eV": -2.7, "ICOBI": 0.37}}, {"atoms": "1 Cl, held by hydrogen bonds alone", "Bader_charge_e": -0.73, "Löwdin_charge_e": -0.55}, {"atoms": "1 Cl, bonded to 3 In", "height_over_those_Å": 1.84, "Bader_charge_e": -0.69, "Löwdin_charge_e": -0.33, "Cl–In": {"length_Å": 2.862, "range_Å": [2.78, 2.9], "ICOHP_eV": -1.97, "ICOBI": 0.29}}, {"atoms": "8 H, bonded to 1 O", "height_over_those_Å": 0.68, "Bader_charge_e": 0.62, "Löwdin_charge_e": 0.41, "H–O": {"length_Å": 0.975, "ICOHP_eV": -9.05, "ICOBI": 0.76}}], "lowest_and_highest_added_atom_over_the_starting_top_Å": [-0.81, 0.9], "mean_distance_to_the_nearest_like_added_atom_Å": {"H": 3.24, "Cl": 4.01}, "the_surface's_atoms": [{"atoms": "6 In, bonded to 1 Cl of the added atoms", "rise_Å": 0.07, "Bader_charge_e": [1.93, 1.94], "change_of_Löwdin_charge_e": -0.08, "back_bonds_an_atom": {"before": 5.5, "kept": 5.0, "broken": 0.5}, "kept_back_bonds": {"to": "O", "length_Å": [2.184, 2.185], "ICOHP_eV": [-3.63, -3.41], "ICOBI": [0.45, 0.398]}}, {"atoms": "3 In, bonded to 2 Cl of the added atoms", "rise_Å": 0.16, "Bader_charge_e": [1.9, 1.92], "change_of_Löwdin_charge_e": -0.08, "back_bonds_an_atom": {"before": 5.0, "kept": 5.0}, "kept_back_bonds": {"to": "O", "length_Å": [2.157, 2.218], "ICOHP_eV": [-3.73, -3.25], "ICOBI": [0.472, 0.398]}}, {"atoms": "8 O, bonded to 1 H of the added atoms", "rise_Å": 0.32, "Bader_charge_e": [-1.26, -1.25], "change_of_Löwdin_charge_e": 0.1, "back_bonds_an_atom": {"before": 2.6, "kept": 2.2, "broken": 0.4}, "kept_back_bonds": {"to": "In", "length_Å": [2.172, 2.244], "ICOHP_eV": [-3.96, -2.89], "ICOBI": [0.512, 0.333]}}], "broken_back_bonds_in_the_cell": 3, "held_by_hydrogen_bonds_alone": {"Cl⁻": 1}}, "levels_eV": {"about": "The edges are the highest filled and lowest empty levels on the mesh, from the vacuum over the top face. The whole slab's are often states of its untreated back, so the upper half's take only levels with a third or more of their weight above about the starting slab's middle, and can jump by 1 eV or more as a level crosses that share. They are a thin slab's, which may be surface states, and aren't the bulk's ionisation energy or electron affinity.", "edges": {"r²SCAN+rVV10": {"before": {"whole_slab": [-5.77, -4.0], "upper_half": [-5.77, -4.0]}, "after": {"whole_slab": [-7.54, -5.91], "upper_half": [-7.53, -5.91]}}, "HSE06": {"before": {"whole_slab": [-6.43, -3.7], "upper_half": [-6.43, -3.7]}, "after": {"whole_slab": [-8.12, -5.7], "upper_half": [-8.12, -4.39]}}}, "rise_of_the_vacuum_level_over_the_held_atoms'_potential": {"r²SCAN+rVV10": 2.13, "RPBE": 2.09, "rev-vdW-DF2": 1.99, "HSE06": 2.22}}, "other_structures": {"others_that_r²SCAN+rVV10_relaxed_to_within_0.01_to_0.2_eV_a_cell": 7, "some_with_other_sites_or_bonds (which needn't be the next lowest)": [{"r²SCAN+rVV10_energy_above_this_one_eV_a_cell": 0.19, "added_atoms": "8 H bonded to 1 O; 3 Cl bonded to 2 In; 2 Cl bonded to 1 In; 2 Cl held by hydrogen bonds alone; 1 Cl bonded to 3 In. Broken bonds of the surface's own: 4. New ones: 1."}, {"r²SCAN+rVV10_energy_above_this_one_eV_a_cell": 1.12, "added_atoms": "8 H bonded to 1 O; 6 Cl bonded to 1 In; 2 Cl held by hydrogen bonds alone. Broken bonds of the surface's own: 0."}]}, "structure": {"about": "Relaxed in r²SCAN+rVV10, in Cartesian Å, and without its 89 deepest atoms.", "cell": [[14.324, 0.0, 0.0], [-7.162, 12.405, 0.0], [0.0, 0.0, 30.0]], "added": ["Cl -7.15 12.39 13.54", "Cl 7.53 6.41 13.06", "Cl 4.93 3.38 13.03", "Cl 8.92 2.50 13.02", "H 9.80 5.96 12.82", "H 3.31 7.27 12.72", "H -0.79 11.60 12.71", "Cl 2.63 11.05 12.27", "Cl 1.11 4.60 12.26", "Cl -3.64 9.26 12.25", "H 11.05 2.39 12.04", "H 3.71 1.66 12.03", "H 6.75 8.31 12.02", "Cl 0.08 8.32 11.95", "H 6.89 2.04 11.84", "H 5.49 5.50 11.83"], "others": ["H 0.74 11.93 12.93", "H 2.77 5.80 12.90", "H -3.61 7.21 12.84", "O -0.10 12.25 12.54", "O 10.67 6.28 12.54", "O 3.50 6.34 12.53", "H -0.08 1.56 12.18", "H 5.85 11.54 12.18", "H -5.77 11.70 12.18", "O 5.56 11.44 11.24", "O -0.03 1.86 11.23", "O -5.53 11.50 11.23", "O 11.13 2.19 11.09", "O 3.51 1.69 11.08", "O 6.88 8.49 11.07", "O 6.84 2.10 10.86", "O 5.55 5.46 10.85", "O 3.82 8.30 10.71", "O -1.92 11.59 10.68", "O -1.88 4.92 10.67", "O 9.10 4.90 10.61", "In 8.98 2.86 10.58", "In 5.07 3.29 10.58", "In 7.56 6.29 10.57", "In 10.93 0.07 10.48", "In 1.74 2.90 10.47", "In 8.80 9.45 10.46", "In -3.53 6.14 10.29", "In -0.01 12.34 10.26", "In 3.52 6.27 10.26", "In 2.00 9.16 10.12", "In -0.25 6.09 10.11", "In -1.79 9.56 10.11", "In 7.16 12.40 10.07", "In 5.30 9.57 10.00", "In -1.51 3.02 9.99", "In -3.78 12.21 9.98", "O 9.08 0.81 9.77", "O 3.29 4.16 9.74", "O -1.95 7.53 9.73", "O 9.13 7.52 9.72", "O 1.59 6.96 9.70", "O 0.33 10.32 9.69", "O 3.56 10.72 9.36", "O -3.90 10.15 9.34", "O 0.35 3.95 9.34", "O 7.21 10.43 9.21", "O 1.69 1.03 9.21", "O 12.59 0.94 9.21"]}, "run_times": ["r²SCAN+rVV10 relaxation of the starting surface in our DFT code, with other functionals' single points (138 atoms): 1,488 s on 16 vCPUs (Intel Xeon).", "r²SCAN+rVV10 relaxations of a gas in our DFT code, with other functionals' single points, 3 runs (2 to 4 atoms): 104 to 800 s each on 8 vCPUs (AMD EPYC, Intel Xeon).", "relaxations with the treatment undone, on the learned potential PET-MAD-S (1.6): 70 s on 16 vCPUs (Intel Xeon).", "HSE06 single points in our DFT code, from r²SCAN+rVV10's states (138 atoms): 56 s on one H200.", "basin hopping on the learned potentials PET-MAD-XS and PET-MAD-S (1.6), 2 runs (154 atoms): 8,076 to 8,465 s each on 16 vCPUs (AMD EPYC).", "random changes to structures, with no calculation: 9 s on 4 vCPUs (Intel Xeon).", "relaxations with a learned potential, and not DFT, 2 runs (154 atoms): 2 to 16 s each on one shared H100.", "r²SCAN+rVV10 relaxations of a coverage's candidates in our DFT code, with other functionals' single points (154 atoms): 9,653 s on 16 vCPUs (Intel Xeon 6975P-C).", "r²SCAN+rVV10 relaxations of the surfaces that products leave behind, in our DFT code, with other functionals' single points (150 atoms): 5,626 s on 16 vCPUs (Intel Xeon).", "HSE06 single points in our DFT code, from r²SCAN+rVV10's states (154 atoms): 5,157 s on 32 vCPUs (Intel Xeon)."]}